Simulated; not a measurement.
{"formula": "ScPd6As", "space_group": "P4/mmm", "property": "relaxed structure and formation energy", "method": {"name": "r²SCAN", "program": "dft", "known_error": "On alloys and other crystals with few anions or none in our tests, it missed measured formation enthalpies by 0.05 eV per atom and volumes by 1.5% on average. Its competing phases and elements may have used any of our builds. Put on one zero, their energies agreed within 0.13 meV per atom in nine of ten, but about one magnetic run in fifty ended in another state."}, "notes": ["A learned potential took the relaxation's first steps, and DFT finished it. No distortion of lower symmetry was looked for, except any that an order of spins or orbitals brings, so the crystal may be unstable against one.", "The hull is built from a list of measured and predicted phases of these elements, in the same method. Most of those were relaxed by a learned potential and then loosely by DFT, which in a few left the potential's cell as it was.", "In our tests the cohesive energies of 22 transition metals missed by 0.4 eV per atom on average, and a compound carries its elements' errors in proportion.", "The states at the Fermi level are averaged over about 0.1 eV.", "A label such as Pd1 counts that element's sites, in the structure's order.", "The formation energy is relative to hcp Sc (ferromagnetic in r²SCAN, unlike the real metal; the moments lower that metal by about 40 meV per Sc atom), fcc Pd (ferromagnetic in r²SCAN, unlike the real metal; the moments lower that metal by about 10 meV per Pd atom) and black As (not its usual form).", "Our list of phases has no other structure of this formula, so none was compared."], "structure": {"cell": {"a": 3.944, "c": 7.909}, "sites": [["Sc", "1a", 0, 0, 0], ["Pd", "1c", 0.5, 0.5, 0], ["Pd", "1d", 0.5, 0.5, 0.5], ["Pd", "4i", 0, 0.5, 0.2541], ["As", "1b", 0, 0, 0.5]], "relaxed_in": "r²SCAN", "before_relaxation": {"source": "a calculated one from the Alexandria database", "space_group": "P4/mmm", "cell": {"a": 3.976, "c": 7.996}, "sites": [["Sc", "1a", 0, 0, 0], ["Pd", "1c", 0.5, 0.5, 0], ["Pd", "1d", 0.5, 0.5, 0.5], ["Pd", "4i", 0, 0.5, 0.2536], ["As", "1b", 0, 0, 0.5]]}}, "values": {"formation_energy_eV_per_atom": -0.534, "energy_above_hull_meV_per_atom": 113, "cohesive_energy_eV_per_atom": 4.47, "band_gap_eV": 0.0, "states_at_fermi_level_per_eV_per_atom": 0.3, "unenhanced_sommerfeld_coefficient_mJ_per_K2_per_mol_of_atoms": 0.7, "density_g_per_cm3": 10.23, "volume_Å3_per_atom": 15.38, "magnetic_order": "none", "dimensions_of_bonding": 3, "is_polar": false, "nearest_neighbours_Å": {"Pd–As": 2.77, "Pd–Pd": 2.77, "Sc–Pd": 2.79}, "neighbours": {"Sc": "12 Pd (4 at 2.79 and 8 at 2.82 Å) [cuboctahedron]", "Pd1": "4 Sc at 2.79 Å and 8 Pd at 2.82 Å [cuboctahedron]", "Pd2": "8 Pd at 2.77 Å and 4 As at 2.79 Å", "Pd3": "8 Pd (2 at 2.77, 4 at 2.79 and 2 at 2.82 Å), 2 As at 2.77 Å and 2 Sc at 2.82 Å", "As": "12 Pd (8 at 2.77 and 4 at 2.79 Å) [AsPd₁₂ cuboctahedron]"}, "shortest_distances_of_other_pairs_Å": {"Sc–Sc": 3.94}, "lowest_mixture_of_other_formulas": [{"formula": "Sc2Pd8As", "space_group": "P4/mmm", "share_of_atoms": 0.458, "formation_energy_eV_per_atom": -0.796, "structure_is_by_analogy": true}, {"formula": "ScPd5As", "space_group": "P4/mmm", "share_of_atoms": 0.292, "formation_energy_eV_per_atom": -0.733, "structure_is_from": "Alexandria"}, {"formula": "Pd5As", "space_group": "C2/m", "share_of_atoms": 0.25, "formation_energy_eV_per_atom": -0.273, "structure_is_from": "the Materials Project"}], "energy_above_that_mixture_meV_per_atom": 113}, "notes_on_the_results": {"notes": ["Through its 4 As, Pd2 shares edges with 12 Pd, and corners with 20 Pd (Pd–As–Pd 120 to 180°). Through its 2 As, Pd3 shares edges with 3 Pd, and corners with 16 Pd (Pd–As–Pd 60 to 180°). That count leaves out Sc.", "No lower state came from starting with parallel spins.", "Its electrons could fill whole bands, but these overlap the next by at least 0.99 eV."]}, "run_times": {"relaxation_and_ground_state": ["The learned potential PET-MAD, first guess at the structure, which DFT may not use (8 atoms): 11 s on 4 vCPUs (AMD EPYC).", "r²SCAN single point, 5 runs (8 atoms): from 8 s (294 k-points, light settings) to 17 s (810 k-points) on 4 vCPUs, summing to 59 s.", "r²SCAN relaxation (8 atoms, 294 k-points, 4 steps): 15 s on 4 vCPUs (AMD EPYC).", "r²SCAN single point with band energies (8 atoms, 384 k-points, bands at 186 k-points): 17 s on 4 vCPUs (Intel Xeon).", "Together these used 6.8 vCPU-minutes."]}}